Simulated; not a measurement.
{"film": "amorphous Ga–Zn oxide (Ga:Zn = 1:2)", "defect": "one added H", "method": "Plane-wave PAW DFT in VASP 6.6.1, with the potentials In_d, Ga_d_GW, Zn, O and H, at 450 eV, in a periodic amorphous cell of about 72 metal atoms, made self-consistent at the one k-point (¼, ¼, ¼). Each run begins with a rough one in PBEsol, which in a charged cell gives a BRMIX warning, as it starts from neutral atoms. Every run is a single point at a structure that r²SCAN relaxed in our DFT code, in a cell that a learned potential had quenched. A defect's structure is a minimum from a search about one site. It needn't be the lowest there, nor its charge the stable one. The cell has one defect for about 100 O, and a uniform background cancels any charge. Its O are matched to the perfect film's by the least movement, which also names any vacant site, and a distance from the defect is from the nearest of that site and its H. r²SCAN and LAK are meta-GGAs, and HSE06 is a screened hybrid. A shift is a core electron's binding energy, as XPS sees it, less its element's mean in the perfect cell. An initial-state shift has no hole, and is that of the depth of r²SCAN's 1s level, for the metals too. A shift with the hole comes from the cost in total energy of taking an electron from one atom's O 1s, In 3d, Ga 2p or Zn 2p shell and out of the cell, while the valence electrons relax, without spin, and the atoms and the other core electrons are held. That cost less the 1s level's depth is set against its mean over eight O, or two atoms of that metal, drawn at random from the perfect cell, and the difference is added to the initial-state shift. A defect's cell is aligned with the perfect one on the levels of the half of the atoms that lie furthest from the defect. The atoms described are any hydroxyl's O, the nearest metal to any H on metal and, where electrons are trapped, the nearby metal or pair of metals whose spheres gain most s electrons in r²SCAN. Beside an H, those must also match the metals that hold the electrons in our DFT code. If that leaves no O or no metal, the most changed one is added, which is that within 4 Å whose 1s level the defect moves most, up or down. In, Ga and Zn count as bonded to O within 2.65, 2.35 and 2.5 Å, and to H within 2.45, 2.2 and 2.25, and H to O within 1.3.", "film's_making": "The film is modelled by 7 cubic, periodic and stoichiometric cells of 156 atoms, with no surface and no hydrogen of their own. A learned potential cooled each from a melt, at 30 K/ps from 1,900 to 700 K, at no pressure. Most compositions were cooled more slowly, but those like this one then tend to crystallise. 1 more of this film's cells was dropped for beginning to crystallise. r²SCAN relaxed the cells to zero pressure, though a cube keeps a shear stress of about 1 GPa, and aged them: it put a vacancy (neutral, and +2) or a proton at each O, or a hydride beside each metal atom, relaxed, undid that and relaxed again, and kept any form that was over 0.04 eV lower with no O–O or metal–metal bond. A wider search can still find lower ones. A sputtered or ALD film isn't made so, and its structure may differ.", "known_errors": "An initial-state shift can have the wrong sign beside a defect: in our first 450 or so defects, r²SCAN's hole added 0.4 to 1.0 eV at a hydroxyl, and took 0.3 to 1.0 eV from a metal with trapped electrons, 0.2 ± 0.1 from a hydride's metal and 0.1 ± 0.2 from an O beside a vacancy. Beside a charged defect that was alone, with no free carriers, the shifts would be roughly 0.2 eV higher for each positive charge and lower for each negative one, which can be 100% of them, and that isn't added. The few drawn atoms leave the zero of the shifts with a hole unsure by about 0.04 eV, or 8% of a shift of 0.5 eV. In five defects' cells, a cutoff of 600 eV or four k-points moved r²SCAN's shifts by at most 0.01 eV, or 2% of their mean size. Between gases, such shifts were within about 5% of those of PySCF with all electrons, though each metal had only two or three gases. No larger cell was tried, and no second code has repeated a film.", "lab_check": "Against hydroxyls' measured O 1s shifts in eight crystalline hydroxides and oxyhydroxides, r²SCAN's were 14% (0.16 eV) off on average, mostly too small, which passes our bar of 25%. LAK's and HSE06's were 12% off. In amorphous InGaZnO₄, ZnGa₂O₄ and ZnAl₂O₄, seven separations of O 1s from a metal's line, less the same in that metal's own oxide, were 92% (0.23 eV) off in r²SCAN, which misses that bar, though the sources themselves scatter by 0.1 to 0.3 eV. The shifts of metal–metal bonds in GaSe and InSe had the right sign and were 33% too small, but are too few for a test. No shift at a vacancy or a hydride was checked.", "series": "XPS shifts: added H atoms in amorphous Ga–Zn oxide (Ga:Zn = 1:2)", "cell": {"name": "cell 3, site 124", "atoms_with_no_defect": "Ga24 Zn48 O84", "side_Å": 12.61, "film's_density_g/cm³": 5.14}, "charge": "−1", "hydrogen_is": "H on metal", "atoms_within_4_Å_of_the_defect_or_described_below,_by_their_numbers_in_this_cell,_xyz_in_Å": "H 156: 0.00 0.00 0.00; Zn 24: -0.40 0.41 1.50; Zn 43: 1.20 0.89 -0.75; O 111: 0.68 -0.15 -2.49; Ga 17: -1.07 -0.93 -2.26; O 124: -2.51 -0.36 -1.31; O 125: -0.82 2.38 1.50; O 129: 2.93 0.41 -0.11; O 150: -2.01 -0.67 2.07; O 122: 1.82 -2.35 0.28; Zn 34: -2.98 -0.12 0.54; O 74: -0.59 -2.63 -1.50; O 93: 1.15 2.87 -0.80; O 134: 0.63 0.34 3.12; Ga 1: 3.17 -1.18 0.74; Ga 21: 1.20 -3.07 -1.25; Ga 11: -0.30 3.56 0.17; O 97: -1.15 1.94 -3.13; O 92: -0.31 -2.72 2.82; Ga 14: 0.39 1.24 -3.77", "about_this_form": ["This form came from a search for H on metal, which usually isn't the lowest at this charge: in r²SCAN a hydroxyl beside a metal–metal bond is often lower.", "The film doesn't go back once this defect is undone, so its changes include a lasting rearrangement."], "atoms": [{"line": "O 1s of atom 124", "is": "the most changed O within 4 Å", "neighbours_(and_how_many_O_each_metal_has)": "Ga at 1.81 Å (4 O), Zn at 1.93 Å (4 O), Ga at 2.21 Å (5 O)", "from_the_defect_Å": 2.85, "in_the_perfect_film": "Ga at 1.87 Å (4 O), Zn at 1.99 Å (4 O), Zn at 2.20 Å (4 O), Zn at 2.21 Å (4 O)", "moved_from_there_Å": 1.83, "initial-state_shift_in_r²SCAN_eV": -0.73, "of_which_the_change_from_the_perfect_film_eV": -1.12, "shift_with_the_hole_eV": {"r²SCAN": -0.89, "LAK": -0.87, "HSE06": -0.91}}, {"line": "Zn 2p of atom 24", "is": "the nearest metal to an H on metal", "neighbours": "O at 1.92, 2.01 and 2.02 Å; H at 1.60 Å; nearest metal Zn at 2.80 Å", "from_the_defect_Å": 1.6, "in_the_perfect_film": "O at 1.91, 1.99, 2.02 and 2.07 Å; nearest metal Zn at 2.62 Å", "moved_from_there_Å": 0.15, "initial-state_shift_in_r²SCAN_eV": 0.59, "of_which_the_change_from_the_perfect_film_eV": 0.16, "shift_with_the_hole_eV": {"r²SCAN": 0.2, "LAK": 0.19, "HSE06": 0.19}}], "other_atoms_within_4_Å": {"columns": "the atom (and its neighbours), its distance from the defect in Å, its initial-state shift in r²SCAN, and the change in that from the perfect film, in eV", "rows": ["Zn 43 (3 O and 1 H, was 4 O) 1.67 0.73 0.02", "O 111 (Ga2Zn2) 2.58 0.71 -0.03", "Ga 17 (4 O) 2.67 0.04 -0.47", "O 125 (Ga2Zn, was Ga2Zn2) 2.93 -0.09 0.02", "O 129 (GaZn2) 2.96 -0.19 -0.15", "O 150 (Zn4) 2.97 -0.07 0.16", "O 122 (Ga2Zn) 2.99 0.03 -0.08", "Zn 34 (4 O) 3.03 -0.22 -0.51", "O 74 (Ga3) 3.09 0.66 -0.21", "O 93 (GaZn3) 3.20 0.44 0.01", "O 134 (Zn4) 3.20 -0.27 -0.12", "Ga 1 (4 O) 3.46 -0.08 -0.12", "Ga 21 (4 O) 3.53 0.23 -0.07", "Ga 11 (4 O) 3.58 0.28 0.04", "O 97 (Ga2Zn) 3.86 -0.06 0.02", "O 92 (Zn4) 3.93 -0.43 0.04", "Ga 14 (4 O) 3.99 0.02 0.03"]}, "initial-state_shifts_in_r²SCAN_of_the_cell's_84_O": {"mean_change_from_the_perfect_film_of_the_11_within_4_Å_eV": -0.13, "greatest_eV": {"here": 0.94, "at_the_same_sites_in_the_perfect_film": 0.91}, "number_over_+0.8_eV": {"here": 2, "at_the_same_sites_in_the_perfect_film": 3}}, "rough_addition_to_the_shifts_beside_the_defect_if_it_were_alone,_with_no_background_or_free_carriers,_as_a_point_charge_in_the_film's_calculated_static_permittivity_eV": -0.25, "mean_seconds_for_one_hole_on_16_vCPUs,_with_the_last_two_starting_from_r²SCAN's_orbitals": {"the start in PBEsol": 248, "r²SCAN": 294, "LAK": 282, "HSE06": 2384}, "run_times": ["r²SCAN ground state, with core levels and field gradients, in VASP, 2 runs (156 to 157 atoms): 485 to 774 s each on 16 vCPUs (AMD EPYC).", "single points with a core hole in r²SCAN, then LAK, then HSE06, in VASP, 2 runs (157 atoms): 2,939 to 3,482 s each on 16 vCPUs (AMD EPYC).", "LAK ground state, with core levels and field gradients, in VASP (157 atoms): 574 s on 16 vCPUs (AMD EPYC).", "HSE06 ground state, with core levels and field gradients, in VASP (157 atoms): 2,689 s on 16 vCPUs (Intel Xeon)."]}